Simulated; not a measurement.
{"formula": "TaNb2Ru", "space_group": "P4/mmm", "property": "Bader charges", "method": {"name": "r²SCAN, with Bader's analysis of the density", "program": "our DFT code", "known_error": "In our tests on over 100 crystals, our DFT code's and VASP's mean charges of an element differed by 0.01 e in the median, and by about 0.3 e at most, in perchlorates, where our DFT code's match a calculation with all the electrons."}, "notes": ["A Bader charge is not an oxidation state: in a salt it's usually smaller, and in an alloy it also counts how the atoms share the space.", "Our own script averages the atoms' charges, and gives any maximum of the density on a bond between two like atoms of a non-metal or metalloid to those atoms.", "Electrons between the atoms, as in an electride, count as an atom's unless the density has a maximum there.", "The values leave out spin–orbit coupling."], "caution": "The crystal's structure or ground state is in some doubt; see the notes after the results.", "structure": {"cell": {"a": 3.217, "c": 6.519}, "sites": [["Ta", "1a", 0, 0, 0], ["Nb", "2h", 0.5, 0.5, 0.2569], ["Ru", "1b", 0, 0, 0.5]], "relaxed_in": "r²SCAN", "starting_structure": "a calculated one from the Alexandria database"}, "values": {"mean_charges_e": {"Ta": -0.02, "Nb": 0.61, "Ru": -1.2}, "mean_basin_volumes_Å3": {"Ta": 17.7, "Nb": 15.2, "Ru": 19.4}}, "ground_state": {"method": "r²SCAN", "program": "our DFT code", "energy_above_hull_meV_per_atom": 46, "magnetic_order": "none"}, "notes_on_the_results": {"notes": ["The remaining notes are on the crystal's structure and ground state.", "Another structure of this formula, one from OQMD in space group F-43m, lies 29 meV per atom below the crystal."]}, "run_times": {"this_property": ["Our DFT code, r²SCAN single point with Bader charges (4 atoms, 3,150 k-points): 30 s on 4 vCPUs (Intel Xeon)."]}}